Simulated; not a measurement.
{"material": "amorphous Si₇₉B₂₁ oxynitride with 22% N", "family": "silicate glasses and oxynitrides", "design": {"base": "Si", "second": "B", "second_percent": 21, "third": null, "third_percent": 0, "fourth": null, "fourth_percent": 0, "nitrogen": 22}, "nominal_atomic_percent": {"B": 7.76, "N": 13.87, "O": 49.19, "Si": 29.18}, "method": "One cell of this glass, which learned potentials quenched from the melt and DFT then relaxed. One cell's values scatter about the glass's. Springs kept the hot anions from pairing. So fast a quench leaves more disorder than a real glass has, and the composition may really crystallise or unmix. VASP then calculated the cells in r²SCAN+rVV10 at one k-point, without spin. A cell counts as relaxed if no force is over 0.15 eV/Å. A learned potential proposes how the ions follow a strain or a field, and directions in which it slides are pinned. That can leave one cell's modulus a fifth too high. The moduli are Voigt's averages, an upper bound. Neighbours are counted within 1.32 times the cation's usual distance to its three nearest anions, and their means are over the cations. The mean bond length averages each kind of bond's median. The formation energy is from the elements' crystals and molecules, whose runs had their own cutoff and k-meshes, with no correction. The electrons' responses are plain r²SCAN's. The spectrum is of independent electrons on a finer mesh, with the empty bands raised by HSE06's shift. Tauc's line is fitted where α is 30,000 to 200,000 per cm, and no gap is given where it ends well below the cells' lowest transitions. The index is at 633 nm, from ε∞ in a finite field, with that spectrum's dispersion.", "check_against_measurements": {"summary": "Against measurements on dense films and bulk glasses of oxides and oxynitrides, this method's mean error, and its root-mean-square error in a change, were: density 1% low and 5% (45 cases); Young's modulus 18% low and 21% (29 cases); index 1% high and 3% (34 cases); dielectric constant κ 3% low and 37% (76 cases); Tauc gap 13% low and 23% (31 cases, and 1 with no value). Over amorphous materials of all sorts, they were 1% high and 2% for 50 bond lengths, and 1% high and 13% for 53 coordination numbers. No formation energy or thermal conductivity was compared.", "properties": {"density": {"bar": "met", "least_change_taken_as_resolved": "12%"}, "Young's modulus": {"bar": "missed, with an error in a change of 21% (23% among films), against a bar of 11% and 64% for predicting no change", "least_change_taken_as_resolved": "26%"}, "refractive index": {"bar": "missed, with an error in a change of 4.1% among films, against a bar of 3.5% and 19% for predicting no change", "least_change_taken_as_resolved": "7%"}, "dielectric constant κ": {"bar": "missed, with an error in a change of 37% (45% among films), against a bar of 15% and 90% for predicting no change", "least_change_taken_as_resolved": "45%"}, "Tauc gap": {"bar": "missed, with an error in a change of 23%, against a bar of 9% and 39% for predicting no change", "least_change_taken_as_resolved": "26%"}, "mean bond length": {"bar": "missed, with an error in a change of 2.7% among films, against a bar of 2% and 22% for predicting no change", "least_change_taken_as_resolved": "4%"}, "mean coordination number": {"bar": "missed, with an error in a change of 13% (15% among films), against a bar of 10% and 69% for predicting no change", "least_change_taken_as_resolved": "17%"}}}, "caution": "Some of these results are doubtful; see the notes after them.", "atoms_in_the_cell": {"B": 8, "N": 14, "O": 51, "Si": 30}, "density_g_per_cm3": 2.339, "youngs_modulus_gpa": 77.596, "mean_coordination": 3.711, "mean_bond_length_angstrom": 1.611, "formation_energy_ev_per_atom": -2.399, "static_dielectric_constant": 4.345, "refractive_index": 1.576, "tauc_gap_ev": 5.314, "bulk_modulus_gpa": 46.561, "shear_modulus_gpa": 31.744, "electronic_dielectric_constant": 2.447, "hse06_gap_between_levels_at_gamma_ev": 5.274, "failures": [], "structure_from_the_learned_potential": {"cubic_cell_side_angstrom": 11.153, "positions_angstrom": {"B": [[10.685, 4.052, 2.819], [5.876, 1.177, 5.964], [8.226, 3.258, 2.384], [10.394, 3.866, 5.328], [6.547, 8.572, 3.538], [1.026, 4.17, 0.892], [4.671, 6.311, 0.297], [0.197, 4.553, 9.932]], "N": [[1.786, 0.265, 6.534], [5.132, 3.988, 6.993], [10.138, 6.921, 1.172], [6.987, 2.065, 6.337], [1.094, 3.841, 10.8], [0.777, 4.605, 2.177], [8.245, 2.25, 3.531], [3.482, 10.29, 4.573], [10.216, 5.318, 10.48], [5.861, 8.653, 4.607], [9.431, 4.128, 2.096], [4.146, 9.636, 6.836], [9.941, 10.782, 10.066], [7.038, 3.273, 1.609]], "O": [[1.218, 0.276, 11.121], [1.846, 10.47, 2.396], [5.09, 10.714, 9.238], [0.35, 2.131, 6.182], [7.796, 5.687, 0.605], [11.137, 4.752, 6.027], [10.839, 3.552, 4.052], [9.292, 5.728, 7.604], [9.141, 3.536, 5.757], [6.802, 4.228, 4.787], [9.885, 8.012, 9.839], [10.254, 8.761, 3.28], [1.917, 1.305, 4.012], [10.943, 11.097, 4.559], [2.654, 2.72, 7.46], [7.478, 0.659, 10.227], [5.228, 1.132, 0.184], [0.138, 9.219, 0.978], [5.32, 7.225, 1.069], [3.568, 6.631, 10.75], [7.108, 8.646, 10.862], [10.92, 9.526, 7.997], [0.241, 7.061, 7.211], [8.201, 9.233, 8.551], [3.179, 8.664, 9.068], [5.214, 5.028, 0.229], [1.513, 8.89, 6.02], [6.467, 0.403, 2.608], [5.244, 9.863, 1.154], [0.447, 4.728, 8.583], [6.113, 11.082, 5.523], [5.776, 2.053, 8.851], [10.046, 1.864, 10.845], [4.556, 1.552, 6.088], [4.721, 5.858, 5.034], [0.691, 1.45, 8.828], [9.976, 8.955, 5.733], [6.844, 6.041, 6.708], [3.963, 0.779, 2.392], [1.146, 7.238, 10.328], [2.622, 9.123, 0.315], [5.72, 8.316, 8.605], [3.331, 5.366, 2.744], [8.747, 0.438, 1.445], [7.142, 8.461, 2.375], [1.925, 5.841, 4.565], [3.344, 3.658, 5.019], [8.545, 10.637, 3.932], [7.435, 4.056, 8.374], [1.246, 7.323, 2.502], [7.477, 6.627, 9.191]], "Si": [[7.766, 5.609, 7.98], [6.64, 4.606, 0.823], [9.404, 5.393, 0.871], [0.086, 8.581, 6.712], [1.408, 1.676, 7.416], [5.25, 0.294, 1.569], [2.657, 10.044, 6.088], [6.384, 3.014, 7.7], [8.031, 0.655, 2.908], [3.412, 5.155, 4.407], [0.882, 0.922, 5.197], [9.903, 9.869, 4.391], [9.737, 9.433, 9.096], [5.879, 5.072, 5.854], [7.806, 2.936, 5.063], [10.729, 6.964, 10.678], [10.988, 8.051, 2.065], [7.168, 8.209, 9.289], [6.192, 8.572, 1.021], [3.865, 2.997, 6.413], [2.621, 7.914, 10.396], [10.861, 5.551, 7.387], [0.024, 0.847, 10.164], [5.003, 9.883, 5.332], [1.745, 5.856, 2.929], [1.479, 10.115, 0.886], [5.89, 0.819, 9.893], [8.903, 0.652, 10.992], [2.854, 0.133, 3.357], [4.523, 9.378, 8.454]]}}, "structure_relaxed_by_dft": {"cubic_cell_side_angstrom": 11.128, "positions_angstrom": {"B": [[10.668, 4.023, 2.829], [5.868, 1.173, 5.954], [8.212, 3.227, 2.379], [10.42, 3.799, 5.351], [6.528, 8.561, 3.541], [1.024, 4.129, 0.889], [4.66, 6.291, 0.287], [0.21, 4.515, 9.932]], "N": [[1.775, 0.289, 6.519], [5.133, 3.994, 6.971], [10.086, 6.918, 1.177], [6.976, 2.055, 6.334], [1.086, 3.76, 10.779], [0.775, 4.59, 2.17], [8.231, 2.222, 3.532], [3.475, 10.286, 4.554], [10.208, 5.284, 10.487], [5.844, 8.601, 4.617], [9.409, 4.115, 2.12], [4.139, 9.621, 6.812], [9.912, 10.776, 10.035], [7.041, 3.206, 1.572]], "O": [[1.212, 0.291, 11.083], [1.824, 10.455, 2.388], [5.061, 10.693, 9.212], [0.329, 2.15, 6.163], [7.768, 5.666, 0.631], [0.014, 4.732, 6.024], [10.841, 3.509, 4.055], [9.299, 5.726, 7.592], [9.154, 3.487, 5.774], [6.828, 4.224, 4.781], [9.847, 7.994, 9.818], [10.262, 8.73, 3.303], [1.892, 1.316, 3.997], [10.893, 11.081, 4.56], [2.642, 2.745, 7.436], [7.441, 0.644, 10.21], [5.194, 1.148, 0.177], [0.112, 9.214, 0.965], [5.303, 7.216, 1.054], [3.554, 6.616, 10.717], [7.1, 8.645, 10.839], [10.924, 9.503, 7.996], [0.28, 7.045, 7.199], [8.185, 9.221, 8.513], [3.154, 8.647, 9.035], [5.206, 5.009, 0.233], [1.502, 8.895, 5.981], [6.436, 0.391, 2.608], [5.214, 9.853, 1.141], [0.467, 4.72, 8.584], [6.102, 11.059, 5.488], [5.755, 2.059, 8.832], [9.993, 1.878, 10.829], [4.546, 1.555, 6.089], [4.731, 5.851, 5.003], [0.669, 1.483, 8.803], [9.939, 8.929, 5.749], [6.853, 6.04, 6.69], [3.935, 0.807, 2.377], [1.128, 7.216, 10.302], [2.6, 9.101, 0.31], [5.702, 8.293, 8.6], [3.337, 5.358, 2.71], [8.723, 0.411, 1.447], [7.116, 8.465, 2.37], [1.933, 5.843, 4.538], [3.351, 3.653, 4.986], [8.503, 10.575, 3.928], [7.432, 4.052, 8.361], [1.251, 7.306, 2.454], [7.473, 6.614, 9.182]], "Si": [[7.772, 5.604, 7.965], [6.63, 4.555, 0.811], [9.38, 5.372, 0.891], [0.097, 8.562, 6.704], [1.4, 1.701, 7.397], [5.223, 0.312, 1.561], [2.654, 10.04, 6.07], [6.376, 3.015, 7.686], [8.002, 0.633, 2.908], [3.421, 5.151, 4.374], [0.862, 0.932, 5.183], [9.87, 9.836, 4.401], [9.719, 9.419, 9.076], [5.887, 5.07, 5.832], [7.815, 2.913, 5.066], [10.687, 6.941, 10.657], [10.955, 8.041, 2.052], [7.16, 8.197, 9.265], [6.17, 8.565, 1.014], [3.863, 3.008, 6.392], [2.601, 7.893, 10.361], [10.87, 5.537, 7.379], [0.011, 0.877, 10.142], [4.995, 9.855, 5.305], [1.748, 5.843, 2.901], [1.461, 10.102, 0.877], [5.858, 0.822, 9.867], [8.867, 0.646, 10.971], [2.837, 0.148, 3.342], [4.505, 9.353, 8.427]]}}, "notes_on_the_results": {"known_limit": "Over the 6 cells of amorphous Si₇₉B₂₁ oxynitride with 22% N, 7 of the 47 B atoms have only two neighbours. The learned potential's fast quench often leaves such atoms, so boron's coordination here, and the properties that depend on it, needn't be a real glass's."}, "run_times": ["melt and quench on the learned potential PET-MAD-S 1.6 (with VASP's single points, to correct its pressure), 6 runs (98 to 103 atoms): 6,267 to 6,932 s each on 4 vCPUs (AMD EPYC).", "r²SCAN+rVV10 relaxation in VASP, 6 runs (98 to 103 atoms): 256 to 2,154 s each on 16 vCPUs (AMD EPYC).", "r²SCAN response to a field in VASP, 4 runs (100 to 103 atoms): 1,067 to 2,002 s each on 16 vCPUs (AMD EPYC).", "r²SCAN+rVV10 force constants in VASP, 4 runs (100 to 103 atoms): 436 to 606 s each on 16 vCPUs (AMD EPYC, Intel Xeon).", "r²SCAN+rVV10 elastic constants in VASP, 6 runs (98 to 103 atoms): 652 to 1,296 s each on 16 vCPUs (AMD EPYC, Intel Xeon).", "HSE06 levels in VASP, 4 runs (100 to 103 atoms): 126 to 162 s each on 16 vCPUs (AMD EPYC).", "r²SCAN optical spectrum in VASP, 4 runs (100 to 103 atoms): 464 to 563 s each on 16 vCPUs (AMD EPYC).", "r²SCAN response to a field in VASP (again, by damped steps, as the Born charges had missed their sum rule), 2 runs (100 to 103 atoms): 1,356 to 1,600 s each on 16 vCPUs (AMD EPYC, Intel Xeon)."]}